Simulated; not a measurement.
{"material": "amorphous SiO₂/largely crystalline HfO₂ with an oxide layer of 75% Ce and 25% Lu", "family": "dipole layers between amorphous silica and largely crystalline hafnia", "design": {"dopant": "Lu", "codopant": "Ce", "share": 75}, "added_cations_1e14_per_cm2": {"Ce": 5.44, "Lu": 1.81}, "method": "Learned potentials made this structure. NEP89 quenched the two films, and PET-MAD relaxed them, and then, with every mass set to 25 u, melted the middle of the stack at 5000 K, held it at 3200 K for 4.5 ps, cooled it to 1400 K in 9 ps and then to 100 K, and relaxed it. r²SCAN at 500 eV (PAW, Γ point, dipole correction) then relaxed it for up to 12 steps, towards 0.12 eV/Å. Atoms tagged 0 stayed where the potentials put them, and those tagged 2 moved as one body. The undoped stacks' and crystalline oxides' values were calculated beforehand in the DFT code, with the same PAW files. A threshold shift is the vacuum step of a blank, which is the same stack with a layer of HfO₂, less this stack's.", "check_against_measurements": "This method missed its check: for six elements, differences between mean shifts were 0.32 V off, where 0.25 was allowed and predicting no change gives 0.44. That supports a large change's direction, and not its size. The other quantities are unchecked. No measured shift was compared for Ce. No measured shift was compared for Lu.", "limits": "There is no silicon channel, gate metal or fixed charge, and the layer was put at the interface by hand. The potentials have no explicit long-range electrostatics. PET-MAD's energies favour large dipoles more than r²SCAN's do, so it probably exaggerates differences between layers. The slab's free faces can set its gap. The melt's height is fixed by an assumed volume for each oxide, which the added thickness mostly repeats.", "note": "This is one small glass. Its step scatters from glass to glass by 0.6 to 1.2 V, depending on the layer, so only the mean of many is a prediction. A state's shares are as the DFT code divides it among the atoms, and another division would give other shares.", "zero_of_the_shifts": "The blank only adds HfO₂ to HfO₂, which should shift nothing, yet its vacuum step lies 0.26 ± 0.05 V from that of the stack with no layer, for an unknown cause. So the zero of these shifts is unsure by about that much, and those from the blank were mostly more negative than the measured ones.", "threshold_shift_of_all_cells_V": {"mean": -0.427, "standard_error": 0.062, "cells": 127, "mean_from_the_stack_with_no_layer": -0.159}, "r2SCAN": {"vacuum_step_hafnia_less_silica_eV": -1.624, "slab_gap_eV": 1.619, "highest_filled_state_shares": {"Si": 0.0, "O": 0.93, "Hf": 0.03, "Lu": 0.0, "Ce": 0.04}, "lowest_empty_state_shares": {"Si": 0.0, "O": 0.03, "Hf": 0.0, "Lu": 0.0, "Ce": 0.97}, "threshold_shift_V": 0.228, "largest_force_left_eV_per_angstrom": 0.106, "dopants": {"Ce": {"effective_coordination_number": 5.03, "oxygen_bond_angstrom": 2.237, "share_of_its_oxygens_on_Si": 0.27, "share_of_its_oxygens_on_Hf": 0.73}, "Lu": {"effective_coordination_number": 4.05, "oxygen_bond_angstrom": 2.117, "share_of_its_oxygens_on_Si": 0.86, "share_of_its_oxygens_on_Hf": 0.29}}, "Si_O_Si_bridges": 41, "oxygens_on_one_Si": 14, "O_O_bonds": 0}, "structure_from_the_learned_potentials": {"cell_angstrom": [10.5, 10.5, 29.0], "elements": "Si O O Si O O O O O O O O O O Si O O O O Si O Si O Si O O O Si O O Si O Si Si O O O O O Si O O Si Si Si Si Si O O O O O O Si Si O O O Si Si Si Si O O O O O O Si Si O O O O Hf O O Hf Hf O O Hf O O O O O Hf Hf O O Hf Hf O O Hf O O O O O Hf O O O Hf Hf Hf O O Hf O O O Hf O O O O O O O O Hf O Hf Hf Hf Hf O O O O O O O O Hf Hf Hf Hf O O O O Lu Ce Ce Ce Ce O O O O O O O Ce O O O O O O Ce Lu O", "tags": "10011111001101001000000010101101100110010001010000011001001111001111100122122122222111111222112121112121222112121222112211221121211122121222111111111111111111111111111", "positions_angstrom": [[5.495, 5.152, 9.672], [6.033, 1.217, 6.071], [3.886, 8.082, 8.387], [3.095, 3.332, 10.794], [2.915, 1.637, 14.291], [0.489, 6.467, 11.622], [10.426, 0.418, 9.382], [4.116, 4.377, 10.104], [4.447, 2.524, 7.798], [1.002, 2.716, 5.034], [1.681, 4.085, 11.211], [7.859, 2.341, 11.476], [8.086, 0.843, 7.757], [1.469, 7.826, 9.515], [3.244, 1.565, 8.327], [6.092, 9.52, 7.603], [9.394, 4.404, 11.394], [9.304, 9.105, 7.806], [6.905, 5.936, 5.799], [1.547, 9.244, 5.638], [5.449, 5.414, 8.05], [9.769, 4.477, 8.267], [0.288, 3.91, 7.166], [2.596, 6.413, 5.761], [3.416, 1.808, 18.171], [10.462, 9.365, 5.359], [8.164, 9.878, 10.075], [6.982, 0.121, 6.773], [6.825, 4.317, 10.145], [5.551, 6.517, 10.484], [2.14, 1.703, 5.649], [8.211, 0.146, 13.052], [9.505, 3.455, 15.098], [4.805, 9.402, 8.574], [7.857, 9.764, 5.705], [8.958, 3.334, 9.095], [2.538, 8.137, 11.867], [8.753, 5.523, 7.576], [1.642, 5.239, 5.163], [4.255, 1.785, 13.348], [5.622, 3.816, 5.898], [9.032, 7.354, 5.742], [8.516, 5.862, 6.012], [0.435, 0.209, 10.919], [4.952, 2.414, 6.247], [5.392, 9.504, 13.999], [9.152, 8.893, 6.17], [4.192, 6.049, 5.741], [2.104, 0.169, 5.097], [2.278, 7.878, 5.056], [9.487, 4.816, 5.152], [2.751, 2.144, 9.74], [0.043, 9.086, 11.363], [5.515, 5.344, 6.414], [2.284, 7.912, 8.138], [5.221, 9.507, 10.103], [2.138, 6.531, 7.316], [2.01, 1.713, 7.285], [8.966, 10.36, 8.789], [1.16, 7.868, 11.099], [0.351, 4.99, 10.92], [8.216, 3.608, 10.529], [3.814, 0.082, 8.165], [1.738, 9.137, 7.241], [0.208, 5.252, 9.337], [10.195, 1.308, 11.855], [8.946, 2.437, 13.954], [3.838, 2.664, 12.059], [8.784, 1.583, 12.581], [0.465, 4.179, 5.576], [3.65, 2.209, 5.299], [8.938, 0.092, 16.77], [7.188, 10.201, 23.9], [1.94, 3.19, 23.917], [10.022, 10.442, 18.48], [1.941, 10.194, 23.905], [4.384, 6.687, 23.966], [7.102, 8.471, 19.851], [5.813, 3.19, 22.425], [9.628, 3.194, 23.963], [7.188, 3.197, 23.893], [0.568, 10.195, 22.433], [9.63, 6.697, 23.957], [6.382, 3.195, 20.253], [3.193, 8.192, 17.911], [0.743, 10.314, 20.297], [9.01, 1.833, 19.056], [7.414, 5.154, 19.839], [2.162, 4.862, 19.819], [1.94, 6.697, 23.915], [4.384, 3.185, 23.961], [0.57, 3.196, 22.442], [4.864, 3.292, 18.684], [8.432, 9.957, 19.625], [9.953, 4.945, 22.148], [10.176, 6.849, 14.64], [1.976, 8.442, 21.953], [5.981, 10.224, 20.304], [8.957, 4.597, 18.758], [5.899, 8.37, 18.278], [7.225, 8.444, 21.948], [4.694, 6.64, 18.483], [9.951, 8.446, 22.142], [6.003, 6.71, 20.338], [1.98, 4.947, 21.96], [8.483, 8.445, 23.53], [3.232, 1.437, 23.538], [10.078, 3.125, 17.912], [0.965, 4.582, 18.161], [7.226, 4.952, 21.944], [7.312, 1.282, 19.868], [4.383, 10.187, 23.964], [0.777, 6.619, 20.155], [9.629, 10.195, 23.956], [8.479, 1.445, 23.527], [7.223, 1.446, 21.942], [6.66, 9.885, 14.965], [0.855, 3.162, 20.309], [9.952, 1.448, 22.143], [4.697, 1.438, 22.142], [9.178, 7.836, 16.091], [9.588, 4.949, 14.518], [4.702, 4.941, 22.151], [3.232, 8.437, 23.539], [0.853, 6.435, 16.337], [8.773, 9.581, 15.056], [8.48, 4.945, 23.53], [2.052, 8.412, 19.726], [5.814, 10.191, 22.431], [3.454, 3.224, 20.214], [6.157, 1.536, 18.246], [0.503, 8.643, 18.346], [1.976, 1.45, 21.954], [4.7, 8.439, 22.148], [3.276, 6.711, 19.979], [7.19, 6.696, 23.909], [0.866, 1.454, 18.135], [0.571, 6.696, 22.439], [5.819, 6.691, 22.436], [3.235, 4.938, 23.544], [2.131, 1.544, 19.825], [4.756, 0.549, 16.198], [0.16, 10.204, 14.496], [6.035, 8.546, 12.814], [4.669, 0.204, 13.058], [7.975, 8.924, 11.882], [4.515, 10.194, 18.028], [2.988, 6.954, 15.656], [10.135, 6.588, 18.078], [2.754, 3.108, 16.106], [5.568, 2.403, 14.056], [4.741, 6.546, 16.455], [0.386, 3.035, 15.878], [8.96, 8.044, 13.547], [1.422, 7.779, 14.225], [2.839, 4.75, 15.074], [8.504, 3.238, 16.391], [1.959, 9.933, 13.593], [3.188, 10.161, 19.757], [6.064, 5.024, 18.432], [1.928, 0.24, 11.496], [8.402, 6.987, 19.442], [3.518, 4.837, 18.219], [4.021, 8.794, 14.551], [6.457, 1.866, 15.918], [4.586, 8.063, 11.348], [4.997, 3.254, 16.596]]}, "structure_after_r2SCAN": {"cell_angstrom": [10.5, 10.5, 29.0], "elements": "Si O O Si O O O O O O O O O O Si O O O O Si O Si O Si O O O Si O O Si O Si Si O O O O O Si O O Si Si Si Si Si O O O O O O Si Si O O O Si Si Si Si O O O O O O Si Si O O O O Hf O O Hf Hf O O Hf O O O O O Hf Hf O O Hf Hf O O Hf O O O O O Hf O O O Hf Hf Hf O O Hf O O O Hf O O O O O O O O Hf O Hf Hf Hf Hf O O O O O O O O Hf Hf Hf Hf O O O O Lu Ce Ce Ce Ce O O O O O O O Ce O O O O O O Ce Lu O", "tags": "10011111001101001000000010101101100110010001010000011001001111001111100122122122222111111222112121112121222112121222112211221121211122121222111111111111111111111111111", "positions_angstrom": [[5.434, 5.175, 9.664], [6.033, 1.217, 6.071], [3.886, 8.082, 8.387], [2.981, 3.405, 10.718], [2.353, 1.786, 14.093], [0.345, 6.466, 11.589], [10.313, 0.498, 9.394], [3.997, 4.471, 10.047], [4.447, 2.524, 7.798], [1.002, 2.716, 5.034], [1.561, 4.095, 11.171], [7.774, 2.318, 11.352], [8.086, 0.843, 7.757], [1.572, 7.815, 9.579], [3.244, 1.565, 8.327], [6.092, 9.52, 7.603], [9.291, 4.404, 11.354], [9.304, 9.105, 7.806], [6.905, 5.936, 5.799], [1.547, 9.244, 5.638], [5.449, 5.414, 8.05], [9.769, 4.477, 8.267], [0.288, 3.91, 7.166], [2.596, 6.413, 5.761], [2.587, 2.133, 18.168], [10.462, 9.365, 5.359], [8.09, 9.877, 10.056], [6.982, 0.121, 6.773], [6.739, 4.309, 10.114], [5.512, 6.529, 10.508], [2.14, 1.703, 5.649], [7.656, 0.307, 13.056], [8.987, 3.636, 15.055], [4.805, 9.402, 8.574], [7.857, 9.764, 5.705], [8.923, 3.338, 9.059], [2.316, 8.146, 12.028], [8.753, 5.523, 7.576], [1.642, 5.239, 5.163], [3.8, 1.88, 13.316], [5.622, 3.816, 5.898], [9.032, 7.354, 5.742], [8.516, 5.862, 6.012], [0.253, 0.176, 10.914], [4.952, 2.414, 6.247], [4.755, 9.604, 14.011], [9.152, 8.893, 6.17], [4.192, 6.049, 5.741], [2.104, 0.169, 5.097], [2.278, 7.878, 5.056], [9.487, 4.816, 5.152], [2.723, 2.16, 9.716], [-0.066, 9.065, 11.298], [5.515, 5.344, 6.414], [2.284, 7.912, 8.138], [5.25, 9.437, 10.129], [2.138, 6.531, 7.316], [2.01, 1.713, 7.285], [8.915, 10.351, 8.784], [1.029, 7.861, 11.122], [0.24, 5.004, 10.9], [8.14, 3.614, 10.464], [3.814, 0.082, 8.165], [1.738, 9.137, 7.241], [0.174, 5.283, 9.32], [9.958, 1.071, 12.027], [8.73, 2.544, 13.874], [3.688, 2.798, 12.014], [8.527, 1.59, 12.588], [0.465, 4.179, 5.576], [3.65, 2.209, 5.299], [8.142, 0.335, 16.705], [6.306, 10.551, 23.903], [1.058, 3.54, 23.921], [9.172, 10.771, 18.464], [1.058, 10.544, 23.908], [3.501, 7.036, 23.97], [6.267, 8.806, 19.868], [4.93, 3.54, 22.429], [8.745, 3.543, 23.967], [6.305, 3.547, 23.897], [-0.315, 10.545, 22.437], [8.747, 7.047, 23.96], [5.52, 3.528, 20.25], [2.366, 8.531, 17.978], [-0.142, 10.646, 20.301], [8.132, 2.16, 18.966], [6.58, 5.491, 19.825], [1.305, 5.239, 19.838], [1.058, 7.047, 23.919], [3.501, 3.534, 23.964], [-0.313, 3.546, 22.446], [4.012, 3.645, 18.697], [7.578, 10.296, 19.61], [9.07, 5.294, 22.151], [9.491, 7.04, 14.562], [1.094, 8.792, 21.957], [5.129, 10.56, 20.313], [8.052, 4.91, 18.654], [5.062, 8.724, 18.303], [6.342, 8.794, 21.952], [3.842, 6.995, 18.542], [9.068, 8.796, 22.145], [5.146, 7.057, 20.343], [1.097, 5.297, 21.964], [7.6, 8.795, 23.534], [2.35, 1.787, 23.542], [9.333, 3.472, 17.954], [0.078, 5.044, 18.23], [6.344, 5.302, 21.948], [6.48, 1.612, 19.889], [3.501, 10.537, 23.967], [-0.096, 6.997, 20.17], [8.747, 10.545, 23.96], [7.597, 1.795, 23.531], [6.341, 1.795, 21.945], [5.988, 10.044, 14.987], [-0.048, 3.497, 20.268], [9.069, 1.798, 22.147], [3.814, 1.788, 22.146], [8.395, 8.004, 15.996], [8.976, 5.124, 14.44], [3.819, 5.291, 22.154], [2.35, 8.786, 23.543], [0.101, 6.732, 16.294], [8.111, 9.762, 15.011], [7.597, 5.294, 23.534], [1.169, 8.751, 19.74], [4.931, 10.54, 22.434], [2.575, 3.556, 20.217], [5.318, 1.815, 18.284], [-0.349, 8.979, 18.318], [1.094, 1.799, 21.957], [3.817, 8.788, 22.152], [2.414, 7.062, 20.04], [6.307, 7.046, 23.913], [0.034, 1.754, 18.162], [-0.312, 7.045, 22.442], [4.936, 7.041, 22.44], [2.353, 5.288, 23.547], [1.279, 1.879, 19.832], [3.977, 0.872, 16.207], [-0.407, 10.266, 14.605], [5.367, 8.57, 12.88], [4.225, 0.335, 13.034], [7.255, 9.121, 11.774], [3.657, 10.498, 18.071], [2.263, 7.069, 15.597], [9.286, 6.925, 18.023], [2.214, 3.16, 15.924], [4.98, 2.551, 14.199], [3.983, 6.884, 16.507], [-0.179, 3.36, 15.968], [8.333, 8.242, 13.407], [0.765, 7.866, 14.091], [2.207, 4.906, 15.013], [7.882, 3.396, 16.258], [1.394, 10.038, 13.59], [2.311, 10.512, 19.787], [5.215, 5.372, 18.459], [1.744, 0.288, 11.484], [7.55, 7.31, 19.425], [2.688, 5.205, 18.268], [3.342, 9.044, 14.633], [5.815, 2.046, 16.054], [4.236, 7.97, 11.2], [4.276, 3.546, 16.639]]}, "run_times": ["melt and quench of 2 cells with the learned potential PET-MAD, 64 runs (167 atoms): 2,022 to 11,481 s each on 4 vCPUs (AMD EPYC, Intel Xeon).", "r²SCAN relaxation, 128 runs (167 atoms): 419 to 11,751 s each on 16 vCPUs (AMD EPYC, Intel Xeon).", "HSE06 single point, 4 runs (167 atoms): 603 to 1,278 s each on 16 vCPUs (AMD EPYC, Intel Xeon)."]}